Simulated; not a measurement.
{"fragment": "Sc(Me-amd)Cp2", "formula": "ScC14H19N2", "covered_by": "Me-amd*, 4 in the cell, or 2.0 a nm²", "abbreviations": {"Me-amd": "N,N'-dimethylacetamidinate, C4H9N2", "Cp": "cyclopentadienyl, C5H5"}, "face": "Al₃Sc(111)", "about": "Part of a network of reactions for the thermal atomic layer deposition of Al3Sc on itself. The slab was cut from the crystal at rev-vdW-DF2's lattice (a = 4.094 Å), and is 7.3 Å thick, with its lowest 50% of atoms held and Al and Sc outermost. In rev-vdW-DF2 it had the lowest surface energy of 9 endings of 5 low-index faces that aren't polar, each in its smallest cell, at chemical potentials midway between those of the film's equilibria with its two neighbouring solids. In rev-vdW-DF2's tests of this slab with Cl, CO and an adatom, a finer k-mesh than the energies' moved an energy of adsorption by up to 0.03 eV (2.3%), a wider cell (where the site was the same) by 0.04 eV (2.8%), and more held layers by 0.11 eV (7.6%), where the percentages are of those energies' mean size.", "method": "Plane-wave PAW DFT in our DFT code. rev-vdW-DF2 made the structures and vibrations, from starts that learned potentials proposed, and r²SCAN+rVV10, optB88-vdW and RPBE are single points on those structures. optB88-vdW is close kin to rev-vdW-DF2, so their agreement shows little. RPBE has no dispersion, so it binds large fragments too weakly, to the slab and to each other. A star marks what is adsorbed. Energies are electronic, with no zero-point energy unless they say so. PET-MAD ran with D3 dispersion. The slab is Al84Sc28, with its lowest 56 atoms held, in a cell of 2.03 nm² by 32.5 Å, with a dipole correction. Its k-mesh is 2×2 shifted for structures and 2×2 shifted for energies, which are extrapolated from a Gaussian smearing of 0.2 eV. Each energy had a search for lower electronic states. rev-vdW-DF2's also tested for a magnet, and the other methods have spin only where it found one. In a bond or a structure the slab's atoms are marked (s) and the layer's (l), and z is from the slab's highest atom under the layer alone. Atoms count as bonded within 1.22 times the sum of their covalent radii plus 0.1 Å, and hollows of different stacking aren't told apart. Wavenumbers are with the slab held still, so by the reduced mass the stretch of a bond to one of its atoms is too low, by up to about half where that atom is much the lighter. The layer is held still too, so the stretch of a heavy atom's bond to one of its light atoms can be several times too low. The layer's copies are spectators, and whatever the equation names is added to them. Every structure has that same count, which stay whole on the slab but are arranged anew, and its energy is taken against the layer alone, as its own search arranged it, which needn't be the lowest way. What is added can squeeze the spectators into the rest of a small cell, which can cost more than on a wide face at this coverage. Only a metal atom that is added, bare or in a complex, may bond to spectators, and not if one of its ligands is their like. Any other bond to one counts as another species, and so as another step. Whether such a layer would form, or last at a process's temperature, isn't tested here.", "the_layer_alone_in_rev-vdW-DF2": {"copies_by_their_bonds": {"C to 1 Al and 1 Sc; N to 1 Al and 1 Sc (×2)": 3, "N to 1 Al; N to 1 Sc": 1}}, "known_errors": ["Against 9 binding energies of H, O and small molecules on Ru, Rh and Ir, derived from measurements, the mean absolute error was 0.33 eV (29% of the mean size) in rev-vdW-DF2, 0.49 (43%) in r²SCAN+rVV10, 0.33 (29%) in optB88-vdW and 0.29 (25%) in RPBE. In rev-vdW-DF2, all of them were too strong. RPBE's error is mostly that of NH₃ and two alkanes, which it binds too weakly or not at all. In rev-vdW-DF2, 7 differences between them of over 0.2 eV (0.61 on average) were 25% off, and 100% had the right sign. So rev-vdW-DF2 missed our pass mark (0.2 eV and 25%, with differences under 50% off and 85% right in sign). Trends between faces are barely tested. No measured case had a halogen, a precursor or a large ligand, or was on Mo or a compound.", "In all 26 whole reactions that were checked against tabulated enthalpies (of metal halides, carbonyls and RuO₄), all four methods put the way from the gaseous precursor to the film too far uphill, by a mean 1.6 to 1.9 eV a molecule (47% to 57% of the mean size). Their spread doesn't show this error, and how it's shared among the steps is unknown.", "That check is of clean faces. Among spectators only two values were checked, water's binding among O on Ru and CO's barrier to burning among O on Rh (with 0.44 of a layer, against the measured 0.5), and the mean absolute error was 0.18 eV (20% of the mean size) in rev-vdW-DF2, 0.33 (37%) in r²SCAN+rVV10, 0.18 (21%) in optB88-vdW and 0.27 (30%) in RPBE. These are too few for a pass.", "A lower arrangement may exist. A fragment that is no step's reactant has seldom had such a start.", "It found one for 1 of the 2 that had none.", "In 14 random cases with no spin in the narrower cells, VASP's r²SCAN+rVV10 gave the saddles' heights over their two ends within 0.008 eV of this program's on average (1.0% of their mean size), and 0.04 eV at worst."], "search": "The learned potential PET-MAD relaxed 56 starts, and then 48 changes to the lowest. The starts brought the free molecule down onto the layer or into a hole in it, or took its poses from the clean face, so a lower form may lie behind a barrier. One more had DFT's state on the clean face, held while the spectators settled. Another learned potential relaxed the lowest again. DFT relaxed 7 of the proposed structures. The given state is from one that was taken from the path of a step.", "reaction": "Sc(Me-amd)Cp2(g) → Sc(Me-amd)Cp2*", "its_energy_eV": {"clean": {"rev-vdW-DF2": -1.25, "r²SCAN+rVV10": -1.29, "optB88-vdW": -1.32, "RPBE": 0.13}}, "in_rev-vdW-DF2": {"bonded": "C to 1 Sc (×5)", "bonded_on_the_clean_face": "C to 1 Sc (×5)", "bonds_to_the_slab_Å": {"C27–Sc(s)": [2.53], "C29–Sc(s)": [2.52], "C31–Sc(s)": [2.59], "C33–Sc(s)": [2.63], "C35–Sc(s)": [2.59]}, "own_bonds_Å": {"Sc1–N6": 2.17, "C2–N6": 1.44, "Sc1–C7": 2.59, "N6–C7": 1.33, "C7–C8": 1.51, "Sc1–N12": 2.17, "C7–N12": 1.34, "N12–C13": 1.44, "Sc1–C17": 2.5, "Sc1–C19": 2.48, "C17–C19": 1.42, "Sc1–C21": 2.47, "C19–C21": 1.42, "Sc1–C23": 2.5, "C21–C23": 1.42, "Sc1–C25": 2.51, "C17–C25": 1.42, "C23–C25": 1.42, "Sc1–C27": 2.47, "Sc1–C29": 2.49, "C27–C29": 1.43, "Sc1–C31": 2.55, "C29–C31": 1.43, "Sc1–C33": 2.58, "C31–C33": 1.43, "Sc1–C35": 2.54, "C27–C35": 1.43, "C33–C35": 1.43}, "bader_charge_e": -0.18, "bader_charges_e": {"Sc1": 1.78, "C2": 0.37, "N6": -1.2, "C7": 0.99, "C8": 0.01, "N12": -1.21, "C13": 0.37, "C17": -0.12, "C19": -0.14, "C21": -0.17, "C23": -0.15, "C25": -0.15, "C27": -0.27, "C29": -0.22, "C31": -0.19, "C33": -0.22, "C35": -0.22}, "work_function_eV": {"the_layer_alone": 3.23, "with_it": 2.8}, "wavenumbers_cm-1": "33 37 42 59 67 74 76 82 93 95 112 120 132 144 148 162 197 217 231 237 260 267 280 312 316 326 366 381 544 549 567 573 588 606 609 747 755 760 765 771 779 785 814 819 828 833 836 842 865 871 944 985 995 1003 1004 1009 1048 1051 1053 1058 1060 1079 1086 1088 1112 1123 1137 1205 1240 1247 1324 1330 1340 1356 1360 1381 1394 1395 1398 1419 1423 1427 1430 1440 1444 1446 1451 1467 1516 2868 2875 2909 2931 2947 2992 2993 3001 3056 3113 3121 3133 3135 3136 3147 3149 3165 3176 3186", "to_the_nearest_spectators_Å": ["H32–H(l) 2.12", "H32–H(l) 2.23", "H24–H(l) 2.36"], "structure_Å": "Sc1 0.00 0.00 4.71; C2 -0.07 -3.34 5.52; H3 -0.23 -3.54 6.60; H4 -1.06 -3.40 5.03; H5 0.54 -4.16 5.11; N6 0.50 -2.03 5.27; C7 1.73 -1.69 5.64; C8 2.74 -2.63 6.24; H9 2.95 -2.35 7.28; H10 2.38 -3.67 6.22; H11 3.69 -2.58 5.69; N12 2.00 -0.39 5.44; C13 3.32 0.16 5.68; H14 3.66 0.01 6.72; H15 4.09 -0.27 5.01; H16 3.29 1.24 5.49; C17 -1.04 -0.06 6.98; H18 -0.78 -0.88 7.64; C19 -0.36 1.17 6.87; H20 0.52 1.47 7.44; C21 -1.00 1.94 5.87; H22 -0.72 2.94 5.55; C23 -2.10 1.18 5.37; H24 -2.80 1.49 4.60; C25 -2.12 -0.06 6.05; H26 -2.83 -0.87 5.89; C27 -0.82 -0.55 2.44; H28 -1.66 -1.22 2.42; C29 0.57 -0.93 2.47; H30 0.94 -1.94 2.48; C31 1.35 0.26 2.56; H32 2.43 0.31 2.64; C33 0.46 1.38 2.58; H34 0.75 2.43 2.65; C35 -0.88 0.89 2.50; H36 -1.77 1.50 2.51; Sc(s) 0.19 0.20 0.25; H(l) 3.95 -1.10 2.19; H(l) 3.02 2.42 2.24; H(l) -2.85 3.85 4.69"}, "run_times": ["a search for a fragment's layers with the learned potential PET-MAD (247 atoms): 7,625 s on 16 vCPUs (AMD EPYC).", "anneals by molecular dynamics, and relaxations with a learned potential, and not DFT (172 atoms): 114 s on one shared H100.", "relaxations with a learned potential, and not DFT, 2 runs (172 to 208 atoms): 2 to 3 s each on one shared H100.", "rev-vdW-DF2 relaxation of a slab in our DFT code, 12 runs (172 to 208 atoms): 374 to 1,409 s each on 16 vCPUs (AMD EPYC, Intel Xeon).", "rev-vdW-DF2 single point on a slab in our DFT code, with a search for lower electronic states, 4 runs (172 to 208 atoms): 116 to 484 s each on 16 vCPUs (AMD EPYC, Intel Xeon).", "a search for a fragment's poses with the learned potential PET-MAD (148 atoms): 2,035 s on 16 vCPUs (AMD EPYC).", "a search for a fragment's poses among spectators with the learned potential PET-MAD (208 atoms): 1,309 s on 16 vCPUs (Intel Xeon).", "a search for spectators' places around a held fragment with the learned potential PET-MAD (208 atoms): 363 s on 16 vCPUs (AMD EPYC).", "r²SCAN+rVV10 single point on a slab in our DFT code, with a search for lower electronic states, 2 runs (172 to 208 atoms): 300 to 578 s each on 16 vCPUs (Intel Xeon).", "optB88-vdW single point on a slab in our DFT code, with a search for lower electronic states, 2 runs (172 to 208 atoms): 70 to 134 s each on 16 vCPUs (AMD EPYC, Intel Xeon).", "RPBE single point on a slab in our DFT code, with a search for lower electronic states, 2 runs (172 to 208 atoms): 58 to 101 s each on 16 vCPUs (AMD EPYC, Intel Xeon).", "rev-vdW-DF2 force constants of an adsorbate by finite differences in our DFT code, 6 runs (208 atoms): 1,177 to 1,742 s each on 16 vCPUs (AMD EPYC, Intel Xeon)."]}